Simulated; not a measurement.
{"material": "Au(001) on LiNbO₃(11−20) (lithium niobate structure)", "family": "metal films on oxides and halides", "design": {"metal": "Au(001)", "substrate": "LiNbO3(11-20)"}, "interface": "Au(001) on LiNbO₃(11−20) (lithium niobate structure)", "metal_structure": "fcc", "model": "A clean film on a clean face, at 0 K. It is strained to a common cell with at least six of its atoms to a layer, and never to a smaller one or a multiple of that, even where the two lattices match, so it usually meets the face at many different sites. The work of adhesion is the work to part them, or twice the metal's surface energy if that is less. The contact angle follows from it by the Young–Dupré equation.", "method": "r²SCAN+rVV10 with PAW at 450 eV, in the DFT code. The learned potential PET-MAD searched for the face's reconstruction and the film's placing, and DFT relaxed the lowest that it found, with the ceramic's lower half held and the film's outer layers rigid. There is no dipole correction. Each material's crystal and surface energy, and an insulator's band edges, were calculated once beforehand, and aren't among this design's timed runs.", "check_against_measurements": {"summary": "The work of adhesion was compared with published wetting, mostly read at second hand (Harding 1970, Ogino 1973, Li 1992, Gladkikh 2015, and others). Nearly all is of liquid drops, whose works were divided by 0.78, the median ratio of the liquids' measured tensions to the calculated surface energies. On 46 pairs, changes were 0.73 J/m² off, against 0.84 for predicting none, but changes of substrate alone were no better than predicting none, and Fe, Co and Ni on silica came out about 1 J/m² too low. So the least change is supported only for a change of metal. A single contact angle, fitted to all pairs, does better, at 0.60. Pairs that reacted in the laboratory were left out, though some are allowed here, such as Ti on MgO. The angle was not scored, and the height and the barrier are unchecked. Three pairs that were found later, on Y₂O₃ and BaTiO₃, were missed by 0.4 to 0.6 J/m², and leave those figures nearly as they are. Only 16 of the listed crystals were compared, so the rest are unchecked, as are films of Sb, Bi and compounds.", "properties": {"work of adhesion": {"bar": "missed, with an error in a change of 0.73 J/m² where at most 0.45 was allowed, and 73% of signs right where 80% were needed", "least_change_taken_as_resolved": "0.8 J/m²"}}, "failed": {"a work of adhesion's change between two substrates": "an error in a change of 0.68 J/m², against a bar of 0.45 and 0.60 for predicting no change"}}, "known_limit": "The work to part is the strained film's, while the metal's surface energy is the unstrained one. The contact angle, the cap on the work of adhesion and any interface energy therefore mix the two, and may be biased where the strain changes the film's area by over 5%, as it does in this cell. The size of that bias wasn't calculated.", "warnings": ["There is no Hubbard U, and no spin unless the metal is a magnet, so electrons that pass to the oxide's cations are poorly described."], "work_of_adhesion_J_per_m2": 0.68, "work_to_part_J_per_m2": 0.68, "work_to_part_before_sides_relax_J_per_m2": 0.76, "work_to_part_by_PET_MAD_J_per_m2": 0.29, "given_back_as_sides_relax_J_per_m2": {"film": 0.02, "ceramic": 0.06}, "contact_angle_degrees": 121, "metal_surface_energy_J_per_m2": 1.39, "ceramic_surface_energy_mean_of_both_faces_J_per_m2": 1.41, "first_layer_above_highest_ceramic_atom_angstrom": 2.14, "first_layer_to_nearest_ceramic_atom": {"Au–O": {"least_angstrom": 2.32, "mean_angstrom": 2.69, "film_atoms": 9, "film_atoms_near_the_least": 6, "near_means_within_angstrom": 0.35}, "Au–Li": {"least_angstrom": 2.96, "mean_angstrom": 3.36, "film_atoms": 9, "film_atoms_near_the_least": 4, "near_means_within_angstrom": 0.35}, "Au–Nb": {"least_angstrom": 3.31, "mean_angstrom": 3.6, "film_atoms": 9, "film_atoms_near_the_least": 5, "near_means_within_angstrom": 0.35}}, "in_the_top_angstrom_of_a_cell_of_the_bare_face": "3 O, 2 Li and 2 Nb", "area_angstrom2": 81.8, "film_principal_strains": [0.0612, 0.0184], "angle_as_laid_between_film_shortest_in_plane_bond_and_face_shortest_repeat_degrees": 32.6, "k_mesh": [3, 3, 1], "electron_barrier_with_HSE06_edges_eV": 1.07, "ceramic_HSE06_gap_on_its_mesh_eV": 5.07, "barrier_range_over_the_middle_atoms_eV": 0.47, "barrier_definition": "The bulk's HSE06 conduction edge, lined up on the electrostatic potential at the slab's middle atoms, less the slab's r²SCAN+rVV10 Fermi level. The range is the span of those atoms' line-ups. That span is between single sites of a thin, relaxed slab, and isn't the mean's error. In 173 test designs the innermost atoms alone moved the mean by at most about 0.25 eV.", "bulk_HSE06_and_r2SCAN_edges_seconds_on_16_CPUs": 8, "crystals": ["LiNbO₃ is indexed in R3c, with a = 5.114 Å, c = 13.845 Å, as DFT relaxed it. It started from the Crystallography Open Database's entry 2101175, which PET-MAD relaxed first."], "structure_relaxed_by_PET_MAD": {"cell_angstrom": [[-6.98, 5.455, 0.0], [-8.01, -5.455, 0.0], [0.0, 0.0, 28.696]], "elements": ["O", "O", "O", "O", "O", "O", "Li", "Li", "Li", "Li", "Nb", "Nb", "Nb", "Nb", "O", "O", "O", "O", "O", "O", "O", "O", "O", "O", "O", "O", "Li", "Li", "Li", "Li", "Nb", "Nb", "Nb", "Nb", "O", "O", "O", "O", "O", "O", "O", "O", "O", "O", "O", "O", "Li", "Li", "Li", "Li", "Nb", "Nb", "Nb", "Nb", "O", "O", "O", "O", "O", "O", "O", "O", "O", "O", "O", "O", "Li", "Li", "Li", "Li", "Nb", "Nb", "Nb", "Nb", "O", "O", "O", "O", "O", "O", "Au", "Au", "Au", "Au", "Au", "Au", "Au", "Au", "Au", "Au", "Au", "Au", "Au", "Au", "Au", "Au", "Au", "Au", "Au", "Au", "Au", "Au", "Au", "Au", "Au", "Au", "Au", "Au", "Au", "Au", "Au", "Au", "Au", "Au", "Au", "Au"], "positions_angstrom": [[-4.633, 1.416, 5.5], [-12.128, 1.416, 5.5], [-9.131, -0.36, 5.59], [-1.636, -0.36, 5.59], [-6.816, 3.083, 5.725], [-7.332, -2.372, 5.725], [-7.357, 0.466, 6.167], [-7.872, -4.988, 6.167], [-3.502, 0.106, 6.216], [-10.997, 0.106, 6.216], [-9.098, -1.906, 6.498], [-8.583, 3.549, 6.498], [-5.017, 2.871, 6.416], [-5.532, -2.584, 6.416], [-11.084, -1.994, 6.51], [-3.589, -1.994, 6.51], [-13.32, -0.501, 7.259], [-5.825, -0.501, 7.259], [-8.891, -3.874, 7.388], [-8.376, 1.581, 7.388], [-8.597, -1.205, 8.132], [-8.082, 4.25, 8.132], [-5.418, 2.232, 8.112], [-5.934, -3.222, 8.112], [-3.365, 0.577, 8.302], [-10.86, 0.577, 8.302], [-3.597, 2.664, 9.195], [-4.112, -2.791, 9.195], [-7.146, 2.773, 9.07], [-7.661, -2.682, 9.07], [-5.379, 0.254, 8.887], [-12.874, 0.254, 8.887], [-1.577, 0.672, 8.903], [-9.072, 0.672, 8.903], [-7.087, 0.601, 9.646], [-7.602, -4.854, 9.646], [-9.742, -3.182, 9.888], [-9.227, 2.273, 9.888], [-12.328, -1.161, 9.973], [-4.833, -1.161, 9.973], [-4.607, 1.552, 10.608], [-12.1, 1.557, 10.607], [-9.527, -0.451, 10.654], [-2.023, -0.442, 10.657], [-6.811, 3.355, 10.961], [-7.325, -2.095, 10.97], [-7.323, 0.038, 11.427], [-14.842, 0.052, 11.429], [-3.863, -0.066, 11.379], [-11.358, -0.062, 11.371], [-9.331, -2.059, 11.587], [-8.8, 3.405, 11.588], [-5.084, 2.981, 11.679], [-5.593, -2.464, 11.67], [-11.111, -2.164, 12.235], [-3.605, -2.153, 12.23], [-13.162, -0.469, 12.423], [-5.642, -0.465, 12.449], [-8.823, -3.948, 12.42], [-8.287, 1.506, 12.391], [-8.698, -1.195, 13.203], [-8.174, 4.266, 13.21], [-5.543, 2.254, 13.348], [-6.056, -3.199, 13.34], [-3.311, 0.746, 13.841], [-10.813, 0.757, 13.755], [-11.23, -2.637, 14.285], [-10.67, 2.876, 14.241], [-7.155, 3.118, 14.406], [-7.63, -2.313, 14.35], [-5.264, 0.219, 14.128], [-12.758, 0.228, 14.083], [-1.369, 0.727, 13.987], [-8.886, 0.723, 13.935], [-7.082, 0.266, 14.76], [-7.572, -5.162, 14.775], [-9.402, -3.202, 15.031], [-8.923, 2.23, 15.009], [-12.175, -1.194, 15.042], [-4.744, -1.238, 15.063], [-7.718, 4.154, 17.308], [-10.065, 5.912, 17.275], [-12.052, 3.332, 17.195], [-13.824, 1.075, 17.299], [-12.418, 7.628, 17.242], [-14.289, 5.314, 17.287], [-16.09, 3.0, 17.199], [-9.636, 1.649, 17.22], [-18.425, 4.798, 17.195], [-5.587, 4.379, 19.162], [-7.964, 6.26, 19.182], [-9.872, 3.784, 19.154], [-11.71, 1.381, 19.181], [-10.269, 8.067, 19.128], [-12.167, 5.574, 19.181], [-14.075, 3.2, 19.201], [-14.51, 7.446, 19.19], [-16.414, 4.998, 19.17], [-7.739, 4.104, 21.146], [-10.066, 5.923, 21.146], [-11.96, 3.498, 21.146], [-13.855, 1.074, 21.146], [-12.392, 7.741, 21.146], [-14.287, 5.316, 21.146], [-16.182, 2.892, 21.146], [-9.634, 1.68, 21.146], [-18.508, 4.71, 21.146], [-5.629, 4.407, 23.196], [-7.955, 6.226, 23.196], [-9.85, 3.801, 23.196], [-11.744, 1.377, 23.196], [-10.282, 8.044, 23.196], [-12.176, 5.62, 23.196], [-14.071, 3.195, 23.196], [-14.503, 7.438, 23.196], [-16.398, 5.014, 23.196]]}, "structure_relaxed_by_DFT": {"cell_angstrom": [[-6.98, 5.455, 0.0], [-8.01, -5.455, 0.0], [0.0, 0.0, 28.696]], "elements": ["O", "O", "O", "O", "O", "O", "Li", "Li", "Li", "Li", "Nb", "Nb", "Nb", "Nb", "O", "O", "O", "O", "O", "O", "O", "O", "O", "O", "O", "O", "Li", "Li", "Li", "Li", "Nb", "Nb", "Nb", "Nb", "O", "O", "O", "O", "O", "O", "O", "O", "O", "O", "O", "O", "Li", "Li", "Li", "Li", "Nb", "Nb", "Nb", "Nb", "O", "O", "O", "O", "O", "O", "O", "O", "O", "O", "O", "O", "Li", "Li", "Li", "Li", "Nb", "Nb", "Nb", "Nb", "O", "O", "O", "O", "O", "O", "Au", "Au", "Au", "Au", "Au", "Au", "Au", "Au", "Au", "Au", "Au", "Au", "Au", "Au", "Au", "Au", "Au", "Au", "Au", "Au", "Au", "Au", "Au", "Au", "Au", "Au", "Au", "Au", "Au", "Au", "Au", "Au", "Au", "Au", "Au", "Au"], "positions_angstrom": [[-4.633, 1.416, 5.5], [-12.128, 1.416, 5.5], [-9.131, -0.36, 5.59], [-1.636, -0.36, 5.59], [-6.816, 3.083, 5.725], [-7.332, -2.372, 5.725], [-7.357, 0.466, 6.167], [-7.872, -4.988, 6.167], [-3.502, 0.106, 6.216], [-10.997, 0.106, 6.216], [-9.098, -1.906, 6.498], [-8.583, 3.549, 6.498], [-5.017, 2.871, 6.416], [-5.532, -2.584, 6.416], [-11.084, -1.994, 6.51], [-3.589, -1.994, 6.51], [-13.32, -0.501, 7.259], [-5.825, -0.501, 7.259], [-8.891, -3.874, 7.388], [-8.376, 1.581, 7.388], [-8.597, -1.205, 8.132], [-8.082, 4.25, 8.132], [-5.418, 2.232, 8.112], [-5.934, -3.222, 8.112], [-3.365, 0.577, 8.302], [-10.86, 0.577, 8.302], [-3.597, 2.664, 9.195], [-4.112, -2.791, 9.195], [-7.146, 2.773, 9.07], [-7.661, -2.682, 9.07], [-5.379, 0.254, 8.887], [-12.874, 0.254, 8.887], [-1.577, 0.672, 8.903], [-9.072, 0.672, 8.903], [-7.087, 0.601, 9.646], [-7.602, -4.854, 9.646], [-9.742, -3.182, 9.888], [-9.227, 2.273, 9.888], [-12.328, -1.161, 9.973], [-4.833, -1.161, 9.973], [-4.611, 1.556, 10.591], [-12.107, 1.56, 10.597], [-9.52, -0.458, 10.614], [-2.022, -0.453, 10.616], [-6.805, 3.358, 10.935], [-7.318, -2.093, 10.946], [-7.33, 0.057, 11.463], [-14.835, 0.062, 11.462], [-3.856, -0.043, 11.391], [-11.35, -0.044, 11.379], [-9.32, -2.058, 11.601], [-8.798, 3.402, 11.6], [-5.091, 2.993, 11.675], [-5.602, -2.455, 11.682], [-11.11, -2.16, 12.221], [-3.606, -2.153, 12.224], [-13.145, -0.462, 12.45], [-5.634, -0.452, 12.467], [-8.842, -3.945, 12.388], [-8.323, 1.512, 12.379], [-8.675, -1.161, 13.143], [-8.143, 4.297, 13.146], [-5.562, 2.251, 13.309], [-6.062, -3.197, 13.319], [-3.304, 0.758, 13.874], [-10.808, 0.756, 13.871], [-11.224, -2.651, 14.284], [-10.702, 2.844, 14.253], [-7.083, 3.274, 14.47], [-7.586, -2.168, 14.43], [-5.24, 0.23, 14.161], [-12.737, 0.204, 14.139], [-1.347, 0.773, 14.001], [-8.853, 0.779, 13.985], [-7.105, 0.217, 14.751], [-7.599, -5.204, 14.76], [-9.356, -3.107, 14.924], [-8.867, 2.343, 14.922], [-12.239, -1.278, 15.011], [-4.759, -1.257, 15.027], [-7.739, 4.143, 17.218], [-10.026, 5.938, 17.167], [-12.027, 3.334, 17.166], [-13.787, 1.092, 17.147], [-12.418, 7.567, 17.066], [-14.312, 5.289, 17.216], [-16.128, 2.988, 17.162], [-9.635, 1.647, 17.173], [-18.394, 4.84, 17.144], [-5.591, 4.356, 18.997], [-7.931, 6.253, 19.045], [-9.862, 3.798, 19.037], [-11.734, 1.368, 19.082], [-10.301, 8.062, 19.006], [-12.152, 5.579, 19.045], [-14.077, 3.183, 19.071], [-14.479, 7.456, 19.051], [-16.392, 5.008, 19.076], [-7.733, 4.1, 20.946], [-10.059, 5.919, 20.946], [-11.954, 3.494, 20.946], [-13.848, 1.07, 20.946], [-12.386, 7.737, 20.946], [-14.28, 5.313, 20.946], [-16.175, 2.888, 20.946], [-9.627, 1.676, 20.946], [-18.502, 4.706, 20.946], [-5.622, 4.404, 22.996], [-7.949, 6.222, 22.996], [-9.843, 3.798, 22.996], [-11.738, 1.373, 22.996], [-10.275, 8.04, 22.996], [-12.17, 5.616, 22.996], [-14.064, 3.191, 22.996], [-14.496, 7.434, 22.996], [-16.391, 5.01, 22.996]]}, "run_times": ["search of a film's placings with PET-MAD (116 atoms): 88 s on 16 vCPUs (AMD EPYC).", "r²SCAN+rVV10 relaxation of a slab, 5 runs (36 to 116 atoms): 77 to 426 s each on 16 vCPUs (AMD EPYC, Intel Xeon).", "r²SCAN+rVV10 levels of a slab (116 atoms): 100 s on 16 vCPUs (Intel Xeon)."]}